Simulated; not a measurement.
{"formula": "TiS2", "space_group": "R-3m", "property": "orbital make-up of the electronic states", "method": {"name": "r²SCAN+rVV10, with Löwdin's projections of the states", "program": "our DFT code", "known_error": "In our tests on 61 crystals, our DFT code and VASP agreed within 0.05 eV on a centre and 1 point on a share nine times in ten, but another choice of orbitals often changes a share by 10 to 60% of itself, and typically moves a centre by 0.1 eV, or by 0.3 for an early metal's d and 0.7 for a metal's p."}, "notes": ["Our DFT code projects the states on free atoms' orbitals, made orthogonal by Löwdin's method, and our own script averages over energy, so counts and shares are approximate.", "A shell's centre is the mean energy of the middle 80% of its filled states, over all its element's atoms, and its marks are the means around their 10% and 90% points. Its count includes its share of the bonds, so a formally empty shell has one too.", "Energies are from the valence-band top, and states are counted down to −17 eV. A shell may have gaps between its marks, so its centre is a mean and needn't be a level. Weight in a distant band can pull a mark far out, and the centre too.", "The shares of the highest filled and the lowest empty state are means over any states that are degenerate with them. Those within 0.3 eV can differ, since a flatter band nearby can outweigh that state.", "The rest of the states lies in shells that aren't named, such as most elements' outer s, or in no orbital, as between the atoms. Most metals' empty p shells aren't projected on, so their neighbours' counts and shares take in part of that weight.", "The remaining notes are on the crystal's structure and ground state.", "A crystal with this formula and space group has been made, but this one began from another, predicted structure, and needn't have the same arrangement of atoms."], "caution": "The crystal's structure or ground state is in some doubt; see the notes after the results.", "structure": {"cell": {"a": 3.411, "c": 35.03}, "sites": [["Ti", "6c", 0, 0, 0.0819], ["S", "6c", 0, 0, 0.2112], ["S", "6c", 0, 0, 0.3752]], "relaxed_in": "r²SCAN+rVV10", "starting_structure": "a calculated one from the Alexandria database"}, "values": {"filled_shells": {"Ti 3d": {"electrons_per_atom": 2.6, "centre_eV": null, "lower_mark_eV": null, "upper_mark_eV": -1.7}, "S 3p": {"electrons_per_atom": 4.5, "centre_eV": -3.01, "lower_mark_eV": -4.7, "upper_mark_eV": -1.3}}, "shares_within_0.3_eV_of_the_valence_band_top_percent": {"S 3p": 91, "Ti 3d": 8, "the rest": 1}, "shares_within_0.3_eV_of_the_conduction_band_bottom_percent": {"Ti 3d": 79, "S 3p": 16, "the rest": 5}, "shares_of_the_highest_filled_state_percent": {"S 3p": 99, "the rest": 1}, "shares_of_the_lowest_empty_state_percent": {"Ti 3d": 82, "S 3p": 13, "the rest": 5}}, "ground_state": {"method": "r²SCAN+rVV10", "program": "our DFT code", "energy_above_hull_meV_per_atom": 5, "magnetic_order": "none"}, "notes_on_the_results": {"notes": ["Part of Ti 3d lies far down, among the s bands, which pull its lower mark down to −8.2 eV, and can pull its centre too, which comes out at −3.32 eV, so neither is given as a value.", "The remaining notes are on the crystal's structure and ground state.", "The crystal lies 5 meV per atom above another structure of this formula, one from the Materials Project in space group P-3m1.", "In r²SCAN+rVV10, a gap as narrow as this crystal's is often half the real one, or less."]}, "run_times": {"this_property": ["Our DFT code, r²SCAN+rVV10 single point with density of states (6 atoms, 10×10×10 k-mesh, 19×19×19 k-mesh for the density of states): 18 s on 16 vCPUs (AMD EPYC)."]}}